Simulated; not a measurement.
{"formula": "Cu3O4", "space_group": "Ibam", "property": "relaxed structure and formation energy", "method": {"name": "r²SCAN", "program": "dft", "known_error": "On oxides and halides in our tests, it missed measured formation enthalpies by 0.07 eV per atom and volumes by 1% on average. Its competing phases and elements may have used any of our builds. Put on one zero, their energies agreed within 0.13 meV per atom in nine of ten, but about one magnetic run in fifty ended in another state."}, "notes": ["A learned potential took the relaxation's first steps, and DFT finished it. No distortion of lower symmetry was looked for, except any that an order of spins or orbitals brings, so the crystal may be unstable against one.", "The hull is built from a list of measured and predicted phases of these elements, in the same method. Most of those were relaxed by a learned potential and then loosely by DFT, which in a few left the potential's cell as it was.", "In our tests the cohesive energies of 22 transition metals missed by 0.4 eV per atom on average, and a compound carries its elements' errors in proportion.", "The states at the Fermi level are averaged over about 0.1 eV.", "A label such as Cu1 counts that element's sites, in the structure's order.", "The formation energy is relative to fcc Cu and O₂ molecules.", "The relaxed crystal is itself among the listed phases, one from the Materials Project.", "Without a U, r²SCAN can turn an insulating oxide or halide with moments into a metal.", "r²SCAN can give a metal moments that are too large, or that the real one lacks, and can choose the wrong order."], "structure": {"cell": {"a": 7.429, "b": 6.758, "c": 5.967}, "sites": [["Cu", "4c", 0, 0, 0], ["Cu", "8e", 0.25, 0.25, 0.25], ["O", "8g", 0, 0.1938, 0.25], ["O", "8j", 0.2443, 0.4166, 0]], "relaxed_in": "r²SCAN", "before_relaxation": {"source": "a calculated one from the Alexandria database", "space_group": "Ibam", "cell": {"a": 7.26, "b": 7.385, "c": 6.128}, "sites": [["Cu", "4c", 0, 0, 0], ["Cu", "8e", 0.25, 0.25, 0.25], ["O", "8g", 0, 0.1766, 0.25], ["O", "8j", 0.2373, 0.3985, 0]]}}, "values": {"formation_energy_eV_per_atom": -0.589, "energy_above_hull_meV_per_atom": 79, "cohesive_energy_eV_per_atom": 3.88, "band_gap_eV": 0.0, "states_at_fermi_level_per_eV_per_atom": 0.32, "unenhanced_sommerfeld_coefficient_mJ_per_K2_per_mol_of_atoms": 0.76, "density_g_per_cm3": 5.65, "volume_Å3_per_atom": 10.7, "magnetic_order": "antiferromagnetic", "kind_of_order_is_decided_in_this_method": true, "net_moment_μB_per_formula_unit": 0.0, "dimensions_of_bonding": 3, "is_polar": false, "nearest_neighbours_Å": {"Cu–O": 1.87}, "neighbours": {"Cu1": "6 O (2 at 1.98 and 4 at 1.99 Å) [CuO₆ octahedron, angles 79 to 101°]", "Cu2": "6 O (2 at 1.87, 2 at 1.90 and 2 at 2.70 Å) [CuO₄ square, angles 84 to 96°]", "O1": "4 Cu (2 at 1.90 and 2 at 1.99 Å)", "O2": "5 Cu (2 at 1.87, 1 at 1.98 and 2 at 2.70 Å)"}, "shortest_distances_of_other_pairs_Å": {"Cu–Cu": 2.92}, "lowest_mixture_of_other_formulas": [{"formula": "CuO", "space_group": "C2/c", "share_of_atoms": 0.857, "formation_energy_eV_per_atom": -0.771, "structure_is_from": "the Materials Project"}, {"formula": "O2", "space_group": "C2/m", "share_of_atoms": 0.143, "formation_energy_eV_per_atom": -0.028, "structure_is_from": "the Materials Project"}], "energy_above_that_mixture_meV_per_atom": 76}, "notes_on_the_results": {"notes": ["Through its 6 O, Cu1 shares edges with 10 Cu. Through its 6 O, Cu2 shares edges with 8 Cu, and corners with 6 Cu (Cu–O–Cu 157 to 160°).", "The crystal lies 79 meV per atom above another structure of this formula, one built by analogy with a form of Ag₃O₄, in space group P2_1/c. That structure has a formation energy of −0.668 eV per atom and 10.2 Å³ per atom, and is listed with 14 atoms in its primitive cell. On its own mesh of k-points, that structure's gap is zero in r²SCAN (a full calculation may find another magnetic order, and a gap that differs by about 1 eV)."]}, "run_times": {"relaxation_and_ground_state": ["The learned potential PET-MAD, first guess at the structure, which DFT may not use (14 atoms): 16 s on 4 vCPUs (AMD EPYC).", "r²SCAN single point, 7 runs (14 atoms): from 11 s (192 k-points, light settings) to 23 s (192 k-points, spin-polarised, light settings) on 4 vCPUs, summing to 2.1 min.", "r²SCAN single point, 15 runs (spin-polarised): from 9 s (14 atoms, 192 k-points, light settings) to 40 s (28 atoms, 108 k-points, light settings) on 16 vCPUs (AMD EPYC), summing to 4.9 min.", "r²SCAN relaxation (14 atoms, 256 k-points, spin-polarised, 7 steps): 19 s on 16 vCPUs (AMD EPYC).", "r²SCAN single point with band energies (28 atoms, 360 k-points, bands at 148 k-points, spin-polarised): 82 s on 16 vCPUs (AMD EPYC).", "Together these used 1.9 vCPU-hours."]}}